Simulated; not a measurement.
{"formula": "Li2HgNiF6", "space_group": "P2_1/c", "property": "effective masses", "method": {"name": "r²SCAN+U without spin–orbit coupling or phonons, as the bare bands' conductivity masses, averaged over each edge's carriers at 300 K", "program": "The DFT code and BoltzTraP2 26.3.1", "known_error": "We have no test on magnets, whose masses depend strongly on the functional and the U."}, "notes": ["A carrier's mass is the harmonic mean over directions.", "The distance to the next band is the least at one k-point, among the states within 0.1 eV of the edge.", "Spin–orbit coupling on its heavy atoms can change the masses markedly.", "The moments are held in their order, which a real crystal may have lost at 300 K. Another order, even of nearly the same energy, can halve or double a heavy mass.", "These masses can depend strongly on the U, and with the same U two codes differed by a quarter in one of our tests. Real carriers in such a crystal may hop as small polarons, which are left out.", "The remaining notes are on the crystal's structure and ground state.", "In our tests on five chlorides and bromides, the gap in r²SCAN with a U was up to 1.5 eV too narrow. We have tested no fluoride, whose gap may be several eV too narrow.", "r²SCAN+U can choose the wrong magnetic order, or give one to a crystal that really has none."], "caution": "The crystal's structure or ground state is in some doubt; see the notes after the results.", "structure": {"cell": {"a": 5.305, "b": 5.323, "c": 9.562, "beta": 122.85}, "sites": [["Li", "4e", 0.2079, 0.0128, 0.7379], ["Hg", "2a", 0, 0, 0], ["Ni", "2d", 0.5, 0, 0.5], ["F", "4e", 0.139, 0.1411, 0.2821], ["F", "4e", 0.2318, 0.644, 0.0636], ["F", "4e", 0.476, 0.1825, 0.1017]], "relaxed_in": "r²SCAN+U (U = 2.4 eV on Ni)", "starting_structure": "a calculated one from the Alexandria database"}, "values": {"electron_mass_mₑ": 0.71, "electron_masses_by_direction_mₑ": {"along b": 0.68, "at 10° from a": 0.69, "at 10° from the normal to the ab plane": 0.76}, "electron_density_of_states_mass_mₑ": 0.7, "effective_density_of_conduction_states_at_300_K_per_cm3": 1.5e+19, "distance_to_the_next_conduction_band_of_its_spin_eV": 1.02, "hole_mass_mₑ": 2.7, "hole_masses_by_direction_mₑ": {"along b": 1.9, "along a": 1.9, "normal to the ab plane": 18}, "hole_density_of_states_mass_mₑ": 3.5, "effective_density_of_valence_states_at_300_K_per_cm3": 1.7e+20, "distance_to_the_next_valence_band_of_its_spin_eV": 0.0}, "ground_state": {"method": "r²SCAN+U", "program": "dft", "energy_above_hull_meV_per_atom": 53, "magnetic_order": "antiferromagnetic", "kind_of_order_is_decided_in_this_method": false}, "notes_on_the_results": {"notes": ["The magnetic cell is twice as large as the crystal's primitive cell. That folds the bands, so the next band can be the same one, brought from another wavevector.", "The remaining notes are on the crystal's structure and ground state.", "The magnetic order is undecided, since the lowest states are too close to rank with confidence.", "The gap depends on the order: in r²SCAN+U and on the same k-points, another state, with a net moment of 2.0 μB per formula unit, has a gap that is 0.11 eV narrower."]}, "run_times": {"this_property": ["r²SCAN+U single point with band energies, 9 runs (40 atoms, 96 k-points, spin-polarised): from 53 s (bands at 68 k-points) to 1.7 min (bands at 160 k-points) on 16 vCPUs (AMD EPYC), summing to 12 min.", "BoltzTraP2, band interpolation and Boltzmann transport (40 atoms, 16 bands, 598 irreducible k-points): 7 s on 4 vCPUs (AMD EPYC).", "Together these used 3.2 vCPU-hours."]}}